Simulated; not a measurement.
{"formula": "MnCuAu", "space_group": "I4mm", "property": "electric field gradients and quadrupole couplings", "method": {"name": "r²SCAN", "program": "dft", "known_error": "These runs use the DFT code's usual PAW data, as the ground state did."}, "notes": ["The gradients are for atoms at rest. Vzz is the tensor's principal value of largest size. A coupling is the size of eQVzz/h, for the isotope's tabulated quadrupole moment Q (Stone, IAEA, INDC(NDS)-0833, 2021).", "Spin–orbit coupling is left out, which can move the gradients at and beside Au. In our tests it moved some heavy elements' by next to nothing, and Bi's in Bi₂Se₃ by over half.", "The gradients are those of the magnetic state, whose order, uneven filling of the orbitals or slight distortion can give a site a gradient or an asymmetry that the structure's symmetry forbids. Where it makes a site's atoms differ, the largest is given. An NQR line leaves out the hyperfine field of that order, which would split it.", "The remaining notes are on the crystal's structure and ground state.", "r²SCAN can give a metal moments that are too large, or that the real one lacks, and can choose the wrong order.", "r²SCAN's large moments on Mn made several metals' volumes over 5% too large in our tests."], "caution": "Some of these results are doubtful; see the notes after them.", "values": {"sites": {"Mn": {"Vzz_1e21_V_per_m2": -0.27, "asymmetry": 0.0, "isotope": "55Mn", "quadrupole_coupling_size_MHz": 2.13, "highest_NQR_line_MHz": 0.638}, "Cu": {"Vzz_1e21_V_per_m2": -1.84, "asymmetry": 0.0, "isotope": "63Cu", "quadrupole_coupling_size_MHz": 9.78, "highest_NQR_line_MHz": 4.89}, "Au": {"Vzz_1e21_V_per_m2": -16.3, "asymmetry": 0.0, "Vzz_axis": "along c (along its bonds to Cu and Mn)", "isotope": "197Au", "quadrupole_coupling_size_MHz": 215, "highest_NQR_line_MHz": 108}}}, "structure": {"cell": {"a": 3.238, "c": 8.386}, "sites": [["Mn", "2a", 0, 0, 0], ["Cu", "2a", 0, 0, 0.3436], ["Au", "2a", 0, 0, 0.6733]], "relaxed_in": "r²SCAN", "starting_structure": "a calculated one from the Alexandria database"}, "ground_state": {"method": "r²SCAN", "program": "dft", "energy_above_hull_meV_per_atom": 38, "magnetic_order": "ferromagnetic"}, "notes_on_the_results": {"notes": ["By Löwdin's projections in the DFT code, Au's d orbitals hold 9.71 electrons, and dxy + dx²−y² − (dxz + dyz)/2 − dz² is +0.03, with z along the axis of Vzz. These counts move charge from anions to cations, so they compare only between sites with like neighbours, and to about 0.03 electron. A positive imbalance makes Vzz more positive, but uneven p orbitals, which aren't counted, often outweigh it.", "The gradient at Au is less sure than the known error says. Those of linear gold(I) were 11 to 38% too small, and those of square-planar gold(III) up to 1.9 mm/s off, most of all where the measured one is near zero.", "At Mn and Cu, a coarser mesh of k-points may change the gradient by up to a quarter, or by 0.04 × 10²¹ V/m² where it is small."]}, "run_times": {"this_property": ["r²SCAN single point with electric field gradients (3 atoms, 23,328 k-points, spin-polarised): 55 s on 16 vCPUs (Intel Xeon).", "r²SCAN single point with electric field gradients on a coarser k-mesh as a check (3 atoms, 9,000 k-points, spin-polarised): 2.8 min on 4 vCPUs (Intel Xeon).", "r²SCAN single point (3 atoms, 5,400 k-points, spin-polarised): 95 s on 4 vCPUs (AMD EPYC).", "Together these used 32 vCPU-minutes."]}}